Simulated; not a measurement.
{"formula": "La8Zn2Ga", "space_group": "C2/m", "property": "optical response and colour of a metal", "method": {"name": "r²SCAN", "program": "dft", "known_error": "In our tests on 21 metals, its reflectance near 633 nm missed the measured one by 4 percentage points in the median, but by 19 to 28 in copper, TiN and AuAl₂, and in an earlier test by 38 in VN."}, "notes": ["The spectrum is that of independent particles, without local fields or spin–orbit coupling. The free electrons' damping isn't calculated, but taken as 0.1 eV. The transitions between bands are smeared by 0.1 eV, and their lifetimes, which would smooth peaks and dips, are left out.", "A reflectance is a flat surface's at normal incidence, and the colour is that of its mirror reflection in daylight. They and ε are means over polarisations. The film is free-standing and has that mean ε, and the sunlight is AM1.5G. The sphere is far smaller than the wavelength, and a value for a range is a mean over photon energy.", "r²SCAN misplaces the f levels of La, so the transitions from or to them are unreliable.", "The lowest plasmon is taken as the first energy at which ε₁ rises through zero with an ε₂ under 2, or under 5 if that zero is sharp. The strongest peak of energy loss can lie far higher. Over 8 eV ε₁ often grazes zero, so the plasmon can be many eV wide, and another zero could have counted. Its energy hasn't been tested against measurement."], "structure": {"cell": {"a": 16.772, "b": 5.409, "c": 8.935, "beta": 121.73}, "sites": [["La", "4i", 0.0978, 0, 0.437], ["La", "4i", 0.181, 0, 0.9706], ["La", "4i", 0.3604, 0, 0.8029], ["La", "4i", 0.4254, 0, 0.2818], ["Zn", "4i", 0.2761, 0, 0.3923], ["Ga", "2a", 0, 0, 0]], "relaxed_in": "r²SCAN", "starting_structure": "a calculated one from the Alexandria database"}, "values": {"unscreened_plasma_energy_of_free_electrons_eV": 2.35, "least_unscreened_plasma_energy_over_polarisations_eV": 2.05, "polarisation_of_plasmon_and_onset": "in the direction in which the crystal conducts best", "lowest_plasmon_eV": 10.79, "interband_onset_eV": null, "reflectance_percent": {"450 nm": 66, "550 nm": 69, "633 nm": 67, "650 nm": 67}, "permittivity_at_633_nm": {"ε1": -12, "ε2": 26}, "interband_ε2": {"0.5 eV": 96, "0.75 eV": 66, "1 eV": 49, "1.25 eV": 41, "1.5 eV": 35, "2 eV": 25, "3 eV": 9.3, "5 eV": 4.6}, "plasmonic_quality_−ε1/ε2_at_633_nm": 0.45, "colour_CIELAB": {"L*": 86, "a*": -1, "b*": 2, "C*": 2}, "sunlight_absorbed_by_an_opaque_piece_percent": 32, "daylight_through_a_10_nm_film_percent": 19, "width_of_hyperbolic_range_eV": 0.0, "absorption_of_a_small_sphere_in_water_um2_per_um3": {"400 to 700 nm": 15, "700 to 1350 nm": 3.8}, "mean_interband_ε2_from_800_to_2500_nm": 54}, "ground_state": {"method": "r²SCAN", "program": "dft", "energy_above_hull_meV_per_atom": 45, "magnetic_order": "none"}, "notes_on_the_results": {"notes": ["The free electrons' plasma energy is 2.35 eV (2.6 at 55° from c, 2.4 along b and 2.1 at 23° from a). The plasmon is given for light polarised in the direction in which the crystal conducts best. With the transitions between bands, the lowest plasmon lies at 10.79 eV, where that polarisation's ε₁ rises through zero and ε₂, with the free electrons' part, is 0.60.", "For light polarised in the direction in which the crystal conducts best, the ε₂ of the transitions between bands is already over 1 at 0.3 eV, the lowest energy that is looked at, so no onset is given. A clear window, in which it stays under 1 just above the plasmon, is looked for only where the plasmon lies under 5 eV.", "The absorption of a small sphere of it in water has no strong, clear peak between 0.5 and 5 eV, but rises to 112 μm² per μm³ by 5 eV. The sphere's plasmon needs ε₁ near −3.5 and a small ε₂.", "From 0.3 eV, the lowest energy that is looked at, to 0.55 eV, ε₁ is negative for one polarisation and positive for another, and that is the widest of several such stretches. But to count as hyperbolic it has to be larger in size than ε₂ in both, and no such range is 0.05 eV wide. Within that stretch it comes nearest at 0.38 eV, where ε is −30 + 135i at 52° from a and 14 + 137i at 20° from c."]}, "run_times": {"this_property": ["r²SCAN single point with independent-particle optics (11 atoms, 189 k-points, 253 bands, k·p interpolation between the k-points): 90 s on 16 vCPUs (AMD EPYC)."]}}